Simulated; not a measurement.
{"formula": "IrPdIn2", "space_group": "P4/mmm", "property": "Bader charges", "method": {"name": "r²SCAN, with Bader's analysis of the density", "program": "our DFT code", "known_error": "In our tests on over 100 crystals, our DFT code's and VASP's mean charges of an element differed by 0.01 e in the median, and by about 0.3 e at most, in perchlorates, where our DFT code's match a calculation with all the electrons."}, "notes": ["A Bader charge is not an oxidation state: in a salt it's usually smaller, and in an alloy it also counts how the atoms share the space.", "Our own script averages the atoms' charges, and gives any maximum of the density on a bond between two like atoms of a non-metal or metalloid to those atoms.", "Electrons between the atoms, as in an electride, count as an atom's unless the density has a maximum there.", "The values leave out spin–orbit coupling."], "structure": {"cell": {"a": 3.072, "c": 7.245}, "sites": [["Ir", "1a", 0, 0, 0], ["Pd", "1b", 0, 0, 0.5], ["In", "2h", 0.5, 0.5, 0.2448]], "relaxed_in": "r²SCAN", "starting_structure": "a calculated one from the Alexandria database"}, "values": {"mean_charges_e": {"Ir": -0.95, "Pd": -0.56, "In": 0.75}, "mean_basin_volumes_Å3": {"Ir": 20.1, "Pd": 18.3, "In": 15.0}}, "ground_state": {"method": "r²SCAN", "program": "our DFT code", "energy_above_hull_meV_per_atom": 35, "magnetic_order": "none"}, "run_times": {"this_property": ["Our DFT code, r²SCAN single point with Bader charges (4 atoms, 3,072 k-points): 18 s on 4 vCPUs (AMD EPYC)."]}}